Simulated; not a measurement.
{"formula": "CaPdF4", "space_group": "I4/mcm", "property": "vacancy", "of": {"defect": "Pd vacancy", "charge": 0}, "method": {"name": "r²SCAN supercell, relaxed in a fixed cell", "program": "dft", "known_error": "In 25 pure metals the vacancy's energy was 0.3 eV from the measured one on average and up to 1.1 eV off, and five vacancies other than O's in compounds with a gap were 0.2 to 1.1 eV too low; no alloy or metallic compound was checked, and of magnetic compounds only two oxides, whose O vacancies were 0.3 and 0.9 eV too high."}, "notes": ["It is in a supercell of 60 atoms that repeats every 10.2 Å.", "In the compound the chemical potential of Pd is at most its element's, and wherever it is lower, the vacancy costs less by as much.", "Only the neutral defect was calculated, though in a crystal with a gap a charged one may cost less.", "The remaining notes are on the crystal's structure and ground state.", "In our tests on compounds of Rh, Ir, Pd, Pt or Au with oxygen or a halogen, the gap in r²SCAN was typically 30 to 50% narrower than HSE06's, which may itself be too wide."], "caution": "Some of these results are doubtful; see the notes after them.", "structure": {"cell": {"a": 5.529, "c": 10.53}, "sites": [["Ca", "4a", 0, 0, 0.25], ["Pd", "4d", 0, 0.5, 0], ["F", "16l", 0.1766, 0.6766, 0.136]], "relaxed_in": "r²SCAN", "starting_structure": "a calculated one from the Materials Project"}, "values": {"formation_energy_with_its_atom_put_in_its_element_eV": 2.53, "the_same_with_no_atom_moved_eV": 4.06, "element_as": "fcc Pd (space group Fm-3m, ferromagnetic in r²SCAN, unlike the real metal; the moments lower that metal by about 10 meV per Pd atom)", "change_of_net_moment_muB": 2.0}, "ground_state": {"method": "r²SCAN", "program": "dft", "energy_above_hull_meV_per_atom": 8, "magnetic_order": "none"}, "notes_on_the_results": {"notes": ["Relaxing moves the nearest atoms: 4 F by 0.22 Å outwards.", "The crystal's gap in r²SCAN is 1.48 eV, and the vacancy leaves 2.0 holes in the valence band or near it. Further empty levels lie down to about 0.2 eV under the conduction band.", "Many real oxides, nitrides and halides trap a hole on one or two anions beside a cation's vacancy, and a functional without exact exchange tends to spread it. So such a vacancy's empty levels may lie much deeper in the gap, and nothing here shows that it is a shallow acceptor.", "A learned potential (PET-OMat) gave DFT its first guess. It also pushed the atoms around this vacancy to look for other minima, and the lowest that it reached in that way led DFT to the same energy as another starting structure. Three further starting structures for DFT had a new bond between two of the vacancy's anions. Those gave no clearly lower form.", "The remaining notes are on the crystal's structure and ground state.", "Learned potentials relaxed some other structures of this formula and put them higher, and DFT didn't calculate them, so one may still be lower."]}, "run_times": {"this_property": ["The learned potential PET-OMat, relaxations of a supercell with a vacancy (59 atoms, 1 defect position): 33 s on 16 vCPUs (AMD EPYC).", "r²SCAN relaxation in a fixed cell, 11 runs (2×2×2 k-mesh): from 10 s (59 atoms, 5 steps) to 54 s (59 atoms, spin-polarised, 5 steps) on 16 vCPUs, summing to 5.3 min.", "r²SCAN single point, 13 runs (59 atoms, spin-polarised): from 20 s to 1.8 min (both of those: 2×2×2 k-mesh) on 16 vCPUs, summing to 7.5 min.", "r²SCAN single point, 2 runs (12 atoms): 9 s (40 k-points) and 10 s (135 k-points) on 4 vCPUs (Intel Xeon).", "Together these used 3.6 vCPU-hours.", "Its runs, timed or not, include those on the perfect crystal, but not any shared ones behind its element's energy."]}}